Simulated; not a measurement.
{"series": "CCHCHCHCHO*, on the clean faces of conductors", "what_changes": "the face", "about": "These values are gathered from the members' own records, and the series may have further members that aren't given here. A pair of members is compared in the methods that have both. The methods disagree on it if two put it in opposite orders, each by more than any stated margin, and it's otherwise too close to tell if one is within that margin. Signs are counted likewise. A percentage is null where the mean size is within the margin. Agreement between methods doesn't show that they're right.", "quantities": [{"quantity": "the energy of 5 CH4(g) + H2O(g) → CCHCHCHCHO* + 9 H2(g), in eV", "methods_and_checks": ["Plane-wave PAW DFT. rev-vdW-DF2 made the structures and vibrations, from starts that learned potentials proposed, and r²SCAN+rVV10, optB88-vdW and RPBE are single points on those structures. optB88-vdW is close kin to rev-vdW-DF2, so their agreement shows little, and RPBE has no dispersion, so it binds large fragments too weakly. A star marks what is adsorbed. Each fragment is alone in its cell on a clean face, where a film that grows is crowded and rough. Energies are electronic, with no zero-point energy unless they say so. Against 9 binding energies of H, O and small molecules on Ru, Rh and Ir, derived from measurements, the mean absolute error was 0.33 eV (29% of the mean size) in rev-vdW-DF2, 0.49 (43%) in r²SCAN+rVV10, 0.33 (29%) in optB88-vdW and 0.29 (25%) in RPBE. In rev-vdW-DF2, all of them were too strong. RPBE's error is mostly that of NH₃ and two alkanes, which it binds too weakly or not at all. In rev-vdW-DF2, 7 differences between them of over 0.2 eV (0.61 on average) were 25% off, and 100% had the right sign. So rev-vdW-DF2 missed our pass mark (0.2 eV and 25%, with differences under 50% off and 85% right in sign). Trends between faces are barely tested. No measured case had a halogen, a precursor or a large ligand, or was on Mo or a compound."], "members": [{"member": "Ni(111)", "rev-vdW-DF2": 5.46, "r²SCAN+rVV10": 6.01, "optB88-vdW": 5.48, "RPBE": 7.81}, {"member": "Rh(211)", "rev-vdW-DF2": 4.11, "r²SCAN+rVV10": 4.48, "optB88-vdW": 4.22, "RPBE": 6.5}], "agreement": {"margin": 0.05, "all methods but RPBE": {"on_each_member's_sign": {"agree": 2, "disagree": 0}, "on_each_pair's_order": {"agree": 1, "disagree": 0}}, "all methods": {"on_each_member's_sign": {"agree": 2, "disagree": 0}, "on_each_pair's_order": {"agree": 1, "disagree": 0}}, "r²SCAN+rVV10 against rev-vdW-DF2": {"on_each_member's_sign": {"agree": 2, "disagree": 0}, "on_each_pair's_order": {"agree": 1, "disagree": 0}, "mean_difference": 0.46, "mean_absolute_difference_as_percent_of_the_mean_size": 9.6, "mean_absolute_difference_in_changes_between_members_as_percent_of_their_mean_size": 13.3}, "optB88-vdW against rev-vdW-DF2": {"on_each_member's_sign": {"agree": 2, "disagree": 0}, "on_each_pair's_order": {"agree": 1, "disagree": 0}, "mean_difference": 0.065, "mean_absolute_difference_as_percent_of_the_mean_size": 1.4, "mean_absolute_difference_in_changes_between_members_as_percent_of_their_mean_size": 6.7}, "RPBE against rev-vdW-DF2": {"on_each_member's_sign": {"agree": 2, "disagree": 0}, "on_each_pair's_order": {"agree": 1, "disagree": 0}, "mean_difference": 2.37, "mean_absolute_difference_as_percent_of_the_mean_size": 49.5, "mean_absolute_difference_in_changes_between_members_as_percent_of_their_mean_size": 3.0}}}]}